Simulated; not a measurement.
{"material": "amorphous Ga₀.₆Sr₀.₄O₁.₃ on 4H-SiC", "family": "amorphous insulators on GaN and silicon carbide", "design": {"channel": "4H-SiC", "host": "Ga", "guest": "Sr", "share": 0.4, "nitrogen": 0}, "what": "band alignment of amorphous Ga₀.₆Sr₀.₄O₁.₃ on 4H-SiC(0001)", "method": "The line-up is the mean of 10 stacks in r²SCAN, and the insulator's edges are the median of 6 vibrating cells in dielectric-dependent PBE0. All were quenched with the learned potential PET-MAD. The channel's edges are HSE06's, with spin–orbit coupling. The code is our DFT code, but for the channel's lattice and spin–orbit shift and the permittivity, which are VASP's. The interfaces are abrupt, with no interlayer. A stack has a gap if r²SCAN gives it over 0.3 eV at its one k-point. The others are averaged in, and the barriers are unsound if they are the majority. The optical permittivity is from r²SCAN in VASP.", "check_against_measurements": {"summary": "Barriers for holes were compared with 18 photoemission values from three groups, mostly of simple oxides on GaN. A change of insulator within one group's values was 0.63 eV off, against 1.03 eV for predicting no change, but among the metal oxides alone it was hardly better than predicting no change. Barriers for electrons failed the same check (1.6 eV off, no better than no change), and oxynitrides, the interface's own dipole and the other properties are unchecked.", "properties": {"barrier for holes": {"bar": "missed, with an error in a change of 0.63 eV, where 0.5 was allowed and predicting no change gives 1.03", "least_change_taken_as_resolved": "0.65 eV"}}, "failed": {"barrier for electrons": "an error in a change of 1.63 eV, against a bar of 0.50 and 1.60 for predicting no change"}}, "known_limit": "Against 12 measured cases on GaN and SiC, ten of this method's conduction edges were within about 0.8 eV, as often high as low. MgO's was about 3 eV too low, and that of an oxide of Al and Ti 1.5 eV too high. So a change in the barrier for electrons between insulators was no better than predicting none.", "caveats": ["By our own rule, a cell is partly crystallised if its cations' strongest Bragg peak is over half a perfect crystal's. Glassy ones have 0.15 to 0.4 of it, and some lie between.", "The hybrid's gaps of these glasses can miss those of real films by about 2 eV either way. Silica's is 9.9 eV against a measured 8.9 (Afanas'ev and Stesmans, 2000), and MgO's barriers on GaN are 2.3 eV for holes and 0.1 for electrons, against a measured 1.2 and 2.8 (Supardan and colleagues, 2019)."], "percent_of_stacks_with_a_gap": 100.0, "channel_gap_ev": 3.137, "values": {"electron_barrier_ev": -0.522, "hole_barrier_ev": 2.395, "insulator_gap_ev": 5.011, "density_g_cm3": 4.605, "optical_permittivity": 3.148}, "standard_errors_of_sampling": {"electron_barrier_ev": 0.085, "hole_barrier_ev": 0.124, "insulator_gap_ev": 0.115, "density_g_cm3": 0.045, "optical_permittivity": 0.019}, "partly_crystallised_but_counted_with_the_rest": {"stacks": "0 of 10", "cells_of_the_glass": "0 of 6"}, "definitions": "The barrier for holes is the channel's valence edge less the insulator's, and that for electrons is the insulator's conduction edge less the channel's. By our own rule, the glass's valence edge passes over one filled level for every 20 anions, which in oxides usually puts it 0.2 to 0.7 eV under the highest, and with nitrogen can put it further. Its conduction edge passes over up to as many empty levels that are spread over fewer than ten atoms.", "run_times": ["r²SCAN and HSE06 on the channel's crystal in our DFT code (8 atoms): 8 s on 16 vCPUs (Intel Xeon).", "melt, quench and vibrations of the glass with PET-MAD, 6 runs (115 atoms): 1,985 to 2,246 s each on 4 vCPUs (AMD EPYC).", "r²SCAN relaxation of the glass in our DFT code, 6 runs (115 atoms): 296 to 980 s each on 16 vCPUs (AMD EPYC, Intel Xeon).", "levels of the glass in our DFT code, once with HSE06 and twice with dielectric-dependent PBE0, 6 runs (115 atoms): 406 to 691 s each on 16 vCPUs (AMD EPYC, Intel Xeon).", "melt and quench of the insulator on the channel with PET-MAD, 10 runs (288 atoms): 1,038 to 6,557 s each on 16 vCPUs (AMD EPYC).", "r²SCAN relaxation of the stack in our DFT code, 10 runs (384 atoms): 240 to 430 s each on 16 vCPUs (AMD EPYC)."]}